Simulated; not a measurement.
{"formula": "LiFeCr4O8", "space_group": "F-43m", "property": "band gap", "method": {"name": "HSE06, without phonons or spin–orbit coupling", "program": "dft", "known_error": "In our tests on 44 magnetic insulators of 3d metals, HSE06 missed the measured gap, mostly an edge of absorption, by 0.7 eV on average, and was usually too wide."}, "notes": ["The least direct gap is taken within one spin.", "Excitations within a partly filled d shell can absorb light far below this gap.", "The remaining notes are on the crystal's structure and ground state.", "r²SCAN+U can choose the wrong magnetic order, or give one to a crystal that really has none."], "caution": "The crystal's structure or ground state is in some doubt; see the notes after the results.", "values": {"band_gap_eV": 2.72, "gap_type": "indirect", "valence_top_at": "X", "conduction_bottom_at": "Γ", "least_direct_gap_eV": 2.9, "least_direct_gap_at": "X", "sizes_of_the_largest_moments_within_atomic_spheres_μB": {"Fe": 3.87, "Cr": 2.42, "O": 0.13}}, "measured": ["Measured on LiFeCr4O8 (tetragonal, conical magnetic state, I-4m2): ordered moment 4.2 μB (powder, for Fe, neutron diffraction)."], "structure": {"cell": {"a": 8.289}, "sites": [["Li", "4a", 0, 0, 0], ["Fe", "4c", 0.25, 0.25, 0.25], ["Cr", "16e", 0.6278, 0.6278, 0.6278], ["O", "16e", 0.3832, 0.3832, 0.3832], ["O", "16e", 0.8631, 0.8631, 0.8631]], "relaxed_in": "r²SCAN+U (U = 2.5 eV on Fe and 1 eV on Cr)", "starting_structure": "a calculated one, made by putting other elements into a structure from the Materials Project or the Crystallography Open Database and relaxing it with the learned potential PET-OMat"}, "ground_state": {"method": "r²SCAN+U", "program": "dft", "energy_above_hull_meV_per_atom": 0, "band_gap_eV": 1.65, "magnetic_order": "ferrimagnetic", "kind_of_order_is_decided_in_this_method": false}, "notes_on_the_results": {"notes": ["Both edges belong to the majority spin.", "The remaining notes are on the crystal's structure and ground state.", "The magnetic order is undecided, since the lowest states are too close to rank with confidence.", "In its magnetic order, a distortion strains the crystal by up to 0.9% and shifts atoms by up to 0.01 Å, which is averaged out in the structure that is given."]}, "run_times": {"this_property": ["HSE06 single point with band energies (14 atoms, 4×4×4 k-mesh, bands at 1 k-point, spin-polarised): 25 s on 16 vCPUs (AMD EPYC)."]}}